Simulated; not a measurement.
{"formula": "Mn2P2O7", "space_group": "C2/m", "property": "orbital make-up of the electronic states", "method": {"name": "r²SCAN+U (U = 1.7 eV on Mn), with Löwdin's projections of the states", "program": "our DFT code", "known_error": "In our tests on eleven compounds of Cr to Ni, VASP's U, which acts on other orbitals than our DFT code's, gave the d states 1 to 9 points more of the valence edge, in one made the lowest empty state another band's, and moved the d states' centre up by up to 0.4 eV and the anion's p down by up to 0.6 in the five where those were compared, while another choice of orbitals often changes a share by 10 to 60% of itself."}, "notes": ["Our DFT code projects the states on free atoms' orbitals, made orthogonal by Löwdin's method, and our own script averages over energy, so counts and shares are approximate.", "A shell's centre is the mean energy of the middle 80% of its filled states, over all its element's atoms, and its marks are the means around their 10% and 90% points. Its count includes its share of the bonds, so a formally empty shell has one too.", "Energies are from the valence-band top, and states are counted down to −12 eV. A shell may have gaps between its marks, so its centre is a mean and needn't be a level. Weight in a distant band can pull a mark far out, and the centre too.", "The U lowers the filled states of the shell that it acts on and raises the empty ones, so these figures depend on its size.", "The shares of the highest filled and the lowest empty state are means over any states that are degenerate with them. Those within 0.3 eV can differ, since a flatter band nearby can outweigh that state.", "The remaining notes are on the crystal's structure and ground state.", "In our tests on oxides of divalent Mn or Ni, the gap in r²SCAN with a U was mostly too narrow, by up to 1.8 eV.", "r²SCAN+U can choose the wrong magnetic order, or give one to a crystal that really has none."], "caution": "Some of these results are doubtful; see the notes after them.", "structure": {"cell": {"a": 6.646, "b": 8.599, "c": 4.55, "beta": 102.64}, "sites": [["Mn", "4g", 0, 0.3086, 0], ["P", "4i", 0.2167, 0, 0.4089], ["O", "2c", 0, 0, 0.5], ["O", "4i", 0.3733, 0, 0.7078], ["O", "8j", 0.226, 0.1472, 0.2257]], "relaxed_in": "r²SCAN+U (U = 1.7 eV on Mn)", "starting_structure": "a calculated one from the Materials Project"}, "values": {"filled_shells": {"Mn 3d": {"electrons_per_atom": 5.2, "centre_eV": -2.04, "lower_mark_eV": -4.8, "upper_mark_eV": -0.3}, "P 3p": {"electrons_per_atom": 1.1, "centre_eV": -6.64, "lower_mark_eV": -10.7, "upper_mark_eV": -3.4}, "O 2p": {"electrons_per_atom": 5.1, "centre_eV": -4.2, "lower_mark_eV": -7.8, "upper_mark_eV": -1.5}}, "shares_within_0.3_eV_of_the_valence_band_top_percent": {"Mn 3d": 57, "O 2p": 38, "P 3p": 1, "the rest": 4}, "shares_within_0.3_eV_of_the_conduction_band_bottom_percent": {"Mn 3d": 9, "O 2p": 2, "P 3p": 1, "the rest": 88}, "shares_of_the_highest_filled_state_percent": {"Mn 3d": 53, "O 2p": 42, "P 3p": 1, "the rest": 4}, "shares_of_the_lowest_empty_state_percent": {"Mn 3d": 6, "O 2p": 1, "P 3p": 1, "the rest": 93}}, "ground_state": {"method": "r²SCAN+U", "program": "our DFT code", "energy_above_hull_meV_per_atom": 0, "magnetic_order": "antiferromagnetic"}, "notes_on_the_results": {"notes": ["What a shell has below the lowest energy that is counted, as in the 2s bands of N, O and F, is left out, so its count can be short. That limit may run through a band here, so the marks and centres of P 3p may depend on it.", "The rest of the states lies in shells that aren't named, such as most elements' outer s, or in no orbital, as between the atoms. At the conduction-band bottom it is so large that the named shells are a poor description. Most metals' empty p shells aren't projected on, so their neighbours' counts and shares take in part of that weight."]}, "run_times": {"this_property": ["Our DFT code, r²SCAN+U single point with density of states (22 atoms, 72 k-points, 819-point k-mesh for the density of states, spin-polarised): 57 s on 16 vCPUs (Intel Xeon)."]}}